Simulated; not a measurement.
{"material": "amorphous Ca₂Y₂O₅ on GaN", "family": "amorphous insulators on GaN and silicon carbide", "design": {"channel": "GaN", "host": "Y", "guest": "Ca", "share": 0.5, "nitrogen": 0}, "what": "one cell of amorphous Ca₂Y₂O₅", "formula": "Ca24Y24O60", "method": "Quenched from the melt with the learned potential PET-MAD, which also gave the vibrations, and relaxed with its cell in r²SCAN (our DFT code). The gap with vibrations is from one snapshot, so its difference from the gap at rest is noisy. A gap is at Γ. It passes over one filled level for every 20 anions, and up to as many empty ones that are spread over fewer than ten atoms. The optical permittivity is from r²SCAN in VASP.", "check_against_measurements": {"summary": "Barriers for holes were compared with 18 photoemission values from three groups, mostly of simple oxides on GaN. A change of insulator within one group's values was 0.63 eV off, against 1.03 eV for predicting no change, but among the metal oxides alone it was hardly better than predicting no change. Barriers for electrons failed the same check (1.6 eV off, no better than no change), and oxynitrides, the interface's own dipole and the other properties are unchecked.", "properties": {"barrier for holes": {"bar": "missed, with an error in a change of 0.63 eV, where 0.5 was allowed and predicting no change gives 1.03", "least_change_taken_as_resolved": "0.65 eV"}}, "failed": {"barrier for electrons": "an error in a change of 1.63 eV, against a bar of 0.50 and 1.60 for predicting no change"}}, "known_limit": "Against 12 measured cases on GaN and SiC, ten of this method's conduction edges were within about 0.8 eV, as often high as low. MgO's was about 3 eV too low, and that of an oxide of Al and Ti 1.5 eV too high. So a change in the barrier for electrons between insulators was no better than predicting none.", "caveats": ["By our own rule, a cell is partly crystallised if its cations' strongest Bragg peak is over half a perfect crystal's. Glassy ones have 0.15 to 0.4 of it, and some lie between.", "The hybrid's gaps of these glasses can miss those of real films by about 2 eV either way. Silica's is 9.9 eV against a measured 8.9 (Afanas'ev and Stesmans, 2000), and MgO's barriers on GaN are 2.3 eV for holes and 0.1 for electrons, against a measured 1.2 and 2.8 (Supardan and colleagues, 2019)."], "quench_ps": 14.1, "partly_crystallised": false, "density_g_cm3": 4.086, "optical_permittivity_zz": 3.596, "gap_ev": {"r2scan": 3.478, "hse06": 4.445, "dielectric_dependent_pbe0": 5.42, "dielectric_dependent_pbe0_with_vibrations": 5.11}, "cations": {"Ca": {"anions_around": 5.458, "median_bond_angstrom": 2.351}, "Y": {"anions_around": 6.0, "median_bond_angstrom": 2.292}}, "largest_force_left_ev_angstrom": 0.055, "structure_from_learned_potential": {"lattice_angstrom": [[11.857, 0.0, 0.0], [0.0, 11.857, 0.0], [0.0, 0.0, 11.857]], "sites_fractional": [["O", 0.5092, 0.4259, 0.6858], ["Ca", 0.6419, 0.4823, 0.3273], ["O", 0.0705, 0.7872, 0.5834], ["O", 0.8655, 0.6449, 0.1503], ["Ca", 0.1666, 0.6334, 0.6635], ["Ca", 0.9896, 0.5186, 0.898], ["O", 0.6172, 0.4463, 0.1453], ["Y", 0.9015, 0.5105, 0.5007], ["Ca", 0.9904, 0.7528, 0.0369], ["O", 0.4947, 0.1561, 0.5834], ["O", 0.0914, 0.5965, 0.0684], ["Y", 0.7479, 0.5413, 0.0386], ["Ca", 0.1149, 0.0022, 0.0583], ["Y", 0.8974, 0.7012, 0.7172], ["O", 0.2589, 0.8116, 0.7861], ["O", 0.8265, 0.6874, 0.5412], ["Ca", 0.8853, 0.0064, 0.2353], ["Ca", 0.9521, 0.2585, 0.0476], ["O", 0.7663, 0.4161, 0.6406], ["O", 0.8957, 0.4338, 0.0587], ["O", 0.2981, 0.0841, 0.8829], ["O", 0.8948, 0.8989, 0.725], ["O", 0.9881, 0.1934, 0.6803], ["O", 0.2737, 0.0704, 0.1509], ["O", 0.491, 0.1271, 0.2975], ["Ca", 0.2073, 0.4354, 0.038], ["Y", 0.6546, 0.5186, 0.7647], ["Y", 0.0985, 0.8945, 0.74], ["O", 0.7478, 0.1529, 0.2593], ["O", 0.7131, 0.9432, 0.5342], ["O", 0.137, 0.4076, 0.2184], ["O", 0.7006, 0.1611, 0.7223], ["O", 0.0139, 0.3475, 0.4838], ["Ca", 0.3423, 0.1069, 0.7041], ["Y", 0.1142, 0.1851, 0.8328], ["Y", 0.2196, 0.6672, 0.9096], ["Y", 0.3271, 0.4221, 0.7662], ["O", 0.5271, 0.3664, 0.4352], ["O", 0.6222, 0.6681, 0.3577], ["O", 0.0391, 0.578, 0.3793], ["Y", 0.4011, 0.2143, 0.4304], ["O", 0.2845, 0.063, 0.4324], ["Ca", 0.5988, 0.9136, 0.0919], ["Y", 0.8399, 0.2928, 0.782], ["O", 0.7348, 0.1868, 0.4838], ["O", 0.6979, 0.3688, 0.8803], ["O", 0.9892, 0.5483, 0.6661], ["O", 0.4466, 0.939, 0.6936], ["Y", 0.599, 0.0202, 0.6541], ["Ca", 0.6044, 0.2502, 0.2008], ["O", 0.4817, 0.7981, 0.9255], ["Y", 0.3397, 0.1868, 0.0178], ["Ca", 0.8973, 0.8712, 0.5107], ["Ca", 0.8498, 0.0906, 0.6047], ["O", 0.828, 0.4315, 0.3419], ["O", 0.7034, 0.9235, 0.2457], ["Ca", 0.2411, 0.6975, 0.1798], ["Y", 0.3582, 0.9753, 0.2839], ["O", 0.5849, 0.5706, 0.9305], ["Ca", 0.1599, 0.2199, 0.2321], ["O", 0.261, 0.8218, 0.3484], ["O", 0.2328, 0.2769, 0.4059], ["Y", 0.6254, 0.2993, 0.584], ["Y", 0.8735, 0.9874, 0.8994], ["O", 0.1485, 0.2291, 0.0228], ["O", 0.983, 0.1761, 0.2222], ["O", 0.6282, 0.7044, 0.7164], ["Y", 0.8765, 0.2437, 0.3667], ["Ca", 0.0853, 0.7604, 0.3965], ["O", 0.9645, 0.0765, 0.4552], ["O", 0.4368, 0.7168, 0.5485], ["Ca", 0.3195, 0.9053, 0.5358], ["O", 0.1845, 0.0237, 0.6411], ["O", 0.2301, 0.2628, 0.7051], ["O", 0.0593, 0.0154, 0.8774], ["Ca", 0.6729, 0.7679, 0.89], ["Ca", 0.33, 0.9076, 0.9364], ["Y", 0.6423, 0.0379, 0.3749], ["Ca", 0.4188, 0.5213, 0.5295], ["Ca", 0.0795, 0.3813, 0.6656], ["Ca", 0.6435, 0.7546, 0.5333], ["O", 0.5268, 0.2001, 0.038], ["O", 0.6859, 0.9618, 0.9209], ["O", 0.1705, 0.4986, 0.8448], ["Y", 0.1182, 0.153, 0.5234], ["Ca", 0.6592, 0.1559, 0.9138], ["O", 0.6678, 0.7335, 0.0863], ["O", 0.2405, 0.4783, 0.5826], ["Y", 0.4909, 0.6699, 0.0561], ["O", 0.8131, 0.6198, 0.8668], ["O", 0.4345, 0.8119, 0.1781], ["O", 0.3273, 0.5946, 0.0484], ["O", 0.1874, 0.8225, 0.0385], ["Ca", 0.5325, 0.3922, 0.9808], ["Y", 0.4425, 0.7517, 0.7365], ["O", 0.0426, 0.7208, 0.8408], ["O", 0.9339, 0.9328, 0.0644], ["O", 0.3456, 0.6054, 0.7688], ["Y", 0.4391, 0.7321, 0.3592], ["O", 0.9204, 0.8335, 0.3288], ["O", 0.9991, 0.3368, 0.8539], ["Y", 0.9791, 0.51, 0.2057], ["Y", 0.1843, 0.4549, 0.3973], ["Y", 0.7639, 0.7518, 0.2571], ["O", 0.8462, 0.1628, 0.9225], ["O", 0.3552, 0.3528, 0.9369], ["O", 0.3325, 0.5753, 0.354], ["O", 0.4904, 0.9121, 0.4112]]}, "structure_after_r2scan": {"lattice_angstrom": [[11.813, -0.021, 0.036], [-0.021, 11.899, 0.07], [0.036, 0.07, 11.726]], "sites_fractional": [["O", 0.5103, 0.4283, 0.6839], ["Ca", 0.6438, 0.4836, 0.329], ["O", 0.0676, 0.7857, 0.5876], ["O", 0.864, 0.644, 0.1503], ["Ca", 0.1684, 0.6307, 0.6619], ["Ca", 0.9897, 0.5184, 0.8946], ["O", 0.6145, 0.4525, 0.1465], ["Y", 0.9007, 0.5101, 0.4998], ["Ca", 0.988, 0.7513, 0.034], ["O", 0.5035, 0.1496, 0.5884], ["O", 0.0903, 0.5928, 0.0645], ["Y", 0.7485, 0.5415, 0.0373], ["Ca", 0.105, 1.0, 0.0659], ["Y", 0.9007, 0.702, 0.7117], ["O", 0.2614, 0.8135, 0.7951], ["O", 0.8259, 0.6892, 0.5365], ["Ca", 0.8771, 0.0074, 0.2326], ["Ca", 0.9559, 0.2603, 0.0454], ["O", 0.7684, 0.4194, 0.6388], ["O", 0.8943, 0.433, 0.0568], ["O", 0.3079, 0.0789, 0.8837], ["O", 0.8953, 0.8984, 0.7263], ["O", 0.9898, 0.1947, 0.6813], ["O", 0.2724, 0.0639, 0.1472], ["O", 0.4885, 0.1279, 0.3018], ["Ca", 0.2057, 0.4313, 0.0342], ["Y", 0.6559, 0.5215, 0.7615], ["Y", 0.0995, 0.8917, 0.7458], ["O", 0.7462, 0.153, 0.2598], ["O", 0.7126, 0.9486, 0.544], ["O", 0.1326, 0.4025, 0.2159], ["O", 0.7068, 0.1704, 0.7225], ["O", 0.0165, 0.3516, 0.4817], ["Ca", 0.3474, 0.0994, 0.7028], ["Y", 0.1179, 0.1816, 0.83], ["Y", 0.2191, 0.6643, 0.911], ["Y", 0.3285, 0.4214, 0.763], ["O", 0.5272, 0.3636, 0.4337], ["O", 0.6199, 0.6682, 0.3555], ["O", 0.0424, 0.5799, 0.3748], ["Y", 0.4023, 0.213, 0.4378], ["O", 0.2854, 0.0616, 0.4376], ["Ca", 0.5962, 0.9139, 0.0939], ["Y", 0.8429, 0.298, 0.7817], ["O", 0.7408, 0.1948, 0.4822], ["O", 0.6971, 0.3724, 0.8811], ["O", 0.9899, 0.5463, 0.6651], ["O", 0.4503, 0.9334, 0.6865], ["Y", 0.6118, 0.0093, 0.6878], ["Ca", 0.6023, 0.2535, 0.208], ["O", 0.4829, 0.7975, 0.9272], ["Y", 0.3419, 0.1843, 0.0173], ["Ca", 0.8969, 0.8779, 0.511], ["Ca", 0.8503, 0.0971, 0.6035], ["O", 0.8304, 0.4318, 0.3385], ["O", 0.6971, 0.9241, 0.2514], ["Ca", 0.2346, 0.6873, 0.1832], ["Y", 0.3571, 0.9753, 0.2854], ["O", 0.5854, 0.5747, 0.9292], ["Ca", 0.1611, 0.2164, 0.2305], ["O", 0.2606, 0.8214, 0.3505], ["O", 0.2341, 0.2746, 0.4039], ["Y", 0.6268, 0.2958, 0.587], ["Y", 0.8698, 0.9919, 0.8948], ["O", 0.1528, 0.2271, 0.0211], ["O", 0.9853, 0.167, 0.2161], ["O", 0.6275, 0.7077, 0.7146], ["Y", 0.8788, 0.2434, 0.3635], ["Ca", 0.0831, 0.7615, 0.3979], ["O", 0.9661, 0.0792, 0.4549], ["O", 0.434, 0.7142, 0.5472], ["Ca", 0.3233, 0.9016, 0.5365], ["O", 0.1828, 0.024, 0.6481], ["O", 0.2349, 0.2594, 0.7], ["O", 0.0568, 0.015, 0.8815], ["Ca", 0.6739, 0.7683, 0.8871], ["Ca", 0.3289, 0.9045, 0.9545], ["Y", 0.6373, 0.0386, 0.3845], ["Ca", 0.42, 0.521, 0.5245], ["Ca", 0.0827, 0.3809, 0.6645], ["Ca", 0.6399, 0.7609, 0.5309], ["O", 0.5276, 0.2053, 0.0425], ["O", 0.6749, 0.9711, 0.883], ["O", 0.1706, 0.4962, 0.8419], ["Y", 0.1219, 0.1518, 0.5252], ["Ca", 0.6593, 0.1702, 0.9147], ["O", 0.6697, 0.7405, 0.0845], ["O", 0.2418, 0.477, 0.58], ["Y", 0.4928, 0.6695, 0.0602], ["O", 0.8134, 0.6196, 0.8637], ["O", 0.4341, 0.8181, 0.1732], ["O", 0.3286, 0.5935, 0.0499], ["O", 0.1777, 0.8201, 0.046], ["Ca", 0.5297, 0.3981, 0.983], ["Y", 0.4411, 0.7516, 0.7395], ["O", 0.0442, 0.7176, 0.8395], ["O", 0.9173, 0.9275, 0.0601], ["O", 0.3429, 0.6048, 0.7667], ["Y", 0.4367, 0.7329, 0.3571], ["O", 0.9203, 0.8377, 0.3276], ["O", 0.0038, 0.3345, 0.8556], ["Y", 0.9768, 0.5084, 0.205], ["Y", 0.1825, 0.4514, 0.3951], ["Y", 0.7644, 0.7539, 0.2568], ["O", 0.8447, 0.1655, 0.9267], ["O", 0.3556, 0.3515, 0.9352], ["O", 0.3302, 0.5756, 0.3476], ["O", 0.4902, 0.9083, 0.4084]]}, "run_times": ["r²SCAN and HSE06 on the channel's crystal in our DFT code (4 atoms): 11 s on 16 vCPUs (Intel Xeon).", "melt, quench and vibrations of the glass with PET-MAD, 6 runs (108 atoms): 1,524 to 2,472 s each on 4 vCPUs (AMD EPYC).", "r²SCAN relaxation of the glass in our DFT code, 6 runs (108 atoms): 68 to 1,044 s each on 16 vCPUs (AMD EPYC, Intel Xeon).", "levels of the glass in our DFT code, once with HSE06 and twice with dielectric-dependent PBE0, 6 runs (108 atoms): 237 to 652 s each on 16 vCPUs (AMD EPYC, Intel Xeon).", "melt and quench of the insulator on the channel with PET-MAD, 10 runs (285 atoms): 1,079 to 2,873 s each on 16 vCPUs (AMD EPYC, Intel Xeon).", "r²SCAN relaxation of the stack in our DFT code, 10 runs (375 atoms): 447 to 1,017 s each on 16 vCPUs (AMD EPYC, Intel Xeon)."]}